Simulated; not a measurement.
{"material": "amorphous PrTaO₄ on GaN", "family": "amorphous insulators on GaN and silicon carbide", "design": {"channel": "GaN", "host": "Pr", "guest": "Ta", "share": 0.5, "nitrogen": 0}, "what": "one periodic stack of amorphous PrTaO₄ and GaN(0001), with two interfaces", "formula": "Ga120Pr17Ta17H18N120O77", "method": "Quenched from the melt with the learned potential PET-MAD, and partly relaxed in r²SCAN (our DFT code) with the channel's inner planes held. The barriers use this stack's line-up, HSE06 edges for the channel, and dielectric-dependent PBE0 edges for the vibrating glass. The channel is two mirrored halves, whose backs are capped with hydrogen and face each other across a gap.", "check_against_measurements": {"summary": "Barriers for holes were compared with 18 photoemission values from three groups, mostly of simple oxides on GaN. A change of insulator within one group's values was 0.63 eV off, against 1.03 eV for predicting no change, but among the metal oxides alone it was hardly better than predicting no change. Barriers for electrons failed the same check (1.6 eV off, no better than no change), and oxynitrides, the interface's own dipole and the other properties are unchecked.", "properties": {"barrier for holes": {"bar": "missed, with an error in a change of 0.63 eV, where 0.5 was allowed and predicting no change gives 1.03", "least_change_taken_as_resolved": "0.65 eV"}}, "failed": {"barrier for electrons": "an error in a change of 1.63 eV, against a bar of 0.50 and 1.60 for predicting no change"}}, "known_limit": "Against 12 measured cases on GaN and SiC, ten of this method's conduction edges were within about 0.8 eV, as often high as low. MgO's was about 3 eV too low, and that of an oxide of Al and Ti 1.5 eV too high. So a change in the barrier for electrons between insulators was no better than predicting none. Where our DFT code holds a lanthanide's 4f shell in the core, it uses pslibrary's PAW files with an added f projector. That projector was set by agreement with VASP, so a repeat in VASP isn't wholly independent.", "caveats": ["The learned potential treated Pr as La. DFT has Pr with its 4f shell in the core, so the edges leave out any 4f levels.", "By our own rule, a cell is partly crystallised if its cations' strongest Bragg peak is over half a perfect crystal's. Glassy ones have 0.15 to 0.4 of it, and some lie between.", "The hybrid's gaps of these glasses can miss those of real films by about 2 eV either way. Silica's is 9.9 eV against a measured 8.9 (Afanas'ev and Stesmans, 2000), and MgO's barriers on GaN are 2.3 eV for holes and 0.1 for electrons, against a measured 1.2 and 2.8 (Supardan and colleagues, 2019)."], "against_photoemission": "This very pair wasn't compared. In the check's Ta₂O₅ on GaN, the insulator's conduction edge over the channel's valence edge is 0.78 eV above one group's measured value, and the barrier for holes is 0.44 eV above one group's measured value. This design may miss by another amount.", "quench_ps": 13.8, "partly_crystallised": false, "strongest_bragg_peak_of_the_cations": 0.209, "barriers_ev": {"electrons": 1.451, "holes": 1.356}, "r2scan_gap_at_one_k_point_ev": 2.409, "largest_force_left_ev_angstrom": 0.081, "structure_from_learned_potential": {"lattice_angstrom": [[9.567, 5.524, 0.0], [-9.567, 5.524, 0.0], [0.0, 0.0, 46.892]], "sites_fractional": [["Ga", 0.0008, 0.5002, 0.5954], ["Ga", 0.1658, 0.8324, 0.6021], ["Ga", 0.9977, 0.9973, 0.5969], ["Ga", 0.1628, 0.3313, 0.5971], ["Ga", 0.3384, 0.6685, 0.5995], ["Ga", 0.3296, 0.1668, 0.598], ["Ga", 0.4982, 0.499, 0.5995], ["Ga", 0.6661, 0.8336, 0.5972], ["Ga", 0.4969, 0.0004, 0.6002], ["Ga", 0.6631, 0.3319, 0.5958], ["Ga", 0.832, 0.6677, 0.5976], ["Ga", 0.8314, 0.1689, 0.5964], ["N", 0.1694, 0.6683, 0.5858], ["N", 0.3284, 0.9984, 0.5857], ["N", 0.1629, 0.1647, 0.5841], ["N", 0.3328, 0.4992, 0.5849], ["N", 0.5007, 0.8365, 0.5849], ["N", 0.4977, 0.3342, 0.5844], ["N", 0.6637, 0.6642, 0.5851], ["N", 0.8322, 0.0011, 0.5838], ["N", 0.6638, 0.166, 0.5842], ["N", 0.8324, 0.5003, 0.5841], ["N", 0.0002, 0.8308, 0.585], ["N", 0.9988, 0.3335, 0.5837], ["Ga", 0.1682, 0.6684, 0.5435], ["Ga", 0.3323, 0.9992, 0.5438], ["Ga", 0.1664, 0.1663, 0.5426], ["Ga", 0.3338, 0.5005, 0.5432], ["Ga", 0.4999, 0.8341, 0.5433], ["Ga", 0.4991, 0.3337, 0.5428], ["Ga", 0.6659, 0.6659, 0.543], ["Ga", 0.8333, 0.9999, 0.5425], ["Ga", 0.6656, 0.1657, 0.5427], ["Ga", 0.8331, 0.5002, 0.5424], ["Ga", 0.0011, 0.8329, 0.5432], ["Ga", 0.0001, 0.3331, 0.5422], ["N", 0.0, 0.5, 0.5293], ["N", 0.1667, 0.8333, 0.5293], ["N", 0.0, 0.0, 0.5293], ["N", 0.1667, 0.3333, 0.5293], ["N", 0.3333, 0.6667, 0.5293], ["N", 0.3333, 0.1667, 0.5293], ["N", 0.5, 0.5, 0.5293], ["N", 0.6667, 0.8333, 0.5293], ["N", 0.5, 0.0, 0.5293], ["N", 0.6667, 0.3333, 0.5293], ["N", 0.8333, 0.6667, 0.5293], ["N", 0.8333, 0.1667, 0.5293], ["Ga", 0.0, 0.5, 0.4876], ["Ga", 0.1667, 0.8333, 0.4876], ["Ga", 0.0, 0.0, 0.4876], ["Ga", 0.1667, 0.3333, 0.4876], ["Ga", 0.3333, 0.6667, 0.4876], ["Ga", 0.3333, 0.1667, 0.4876], ["Ga", 0.5, 0.5, 0.4876], ["Ga", 0.6667, 0.8333, 0.4876], ["Ga", 0.5, 0.0, 0.4876], ["Ga", 0.6667, 0.3333, 0.4876], ["Ga", 0.8333, 0.6667, 0.4876], ["Ga", 0.8333, 0.1667, 0.4876], ["N", 0.1667, 0.6667, 0.4739], ["N", 0.3333, 1.0, 0.4739], ["N", 0.1667, 0.1667, 0.4739], ["N", 0.3333, 0.5, 0.4739], ["N", 0.5, 0.8333, 0.4739], ["N", 0.5, 0.3333, 0.4739], ["N", 0.6667, 0.6667, 0.4739], ["N", 0.8333, 1.0, 0.4739], ["N", 0.6667, 0.1667, 0.4739], ["N", 0.8333, 0.5, 0.4739], ["N", 0.0, 0.8333, 0.4739], ["N", 1.0, 0.3333, 0.4739], ["Ga", 0.1667, 0.6667, 0.4322], ["Ga", 0.3333, 1.0, 0.4322], ["Ga", 0.1667, 0.1667, 0.4322], ["Ga", 0.3333, 0.5, 0.4322], ["Ga", 0.5, 0.8333, 0.4322], ["Ga", 0.5, 0.3333, 0.4322], ["Ga", 0.6667, 0.6667, 0.4322], ["Ga", 0.8333, 1.0, 0.4322], ["Ga", 0.6667, 0.1667, 0.4322], ["Ga", 0.8333, 0.5, 0.4322], ["Ga", 0.0, 0.8333, 0.4322], ["Ga", 1.0, 0.3333, 0.4322], ["N", 0.0, 0.5, 0.4185], ["N", 0.1667, 0.8333, 0.4185], ["N", 0.0, 0.0, 0.4185], ["N", 0.1667, 0.3333, 0.4185], ["N", 0.3333, 0.6667, 0.4185], ["N", 0.3333, 0.1667, 0.4185], ["N", 0.5, 0.5, 0.4185], ["N", 0.6667, 0.8333, 0.4185], ["N", 0.5, 0.0, 0.4185], ["N", 0.6667, 0.3333, 0.4185], ["N", 0.8333, 0.6667, 0.4185], ["N", 0.8333, 0.1667, 0.4185], ["Ga", 0.0, 0.5, 0.3768], ["Ga", 0.1667, 0.8333, 0.3768], ["Ga", 0.0, 0.0, 0.3768], ["Ga", 0.1667, 0.3333, 0.3768], ["Ga", 0.3333, 0.6667, 0.3768], ["Ga", 0.3333, 0.1667, 0.3768], ["Ga", 0.5, 0.5, 0.3768], ["Ga", 0.6667, 0.8333, 0.3768], ["Ga", 0.5, 0.0, 0.3768], ["Ga", 0.6667, 0.3333, 0.3768], ["Ga", 0.8333, 0.6667, 0.3768], ["Ga", 0.8333, 0.1667, 0.3768], ["N", 0.1667, 0.6667, 0.3631], ["N", 0.3333, 1.0, 0.3631], ["N", 0.1667, 0.1667, 0.3631], ["N", 0.3333, 0.5, 0.3631], ["N", 0.5, 0.8333, 0.3631], ["N", 0.5, 0.3333, 0.3631], ["N", 0.6667, 0.6667, 0.3631], ["N", 0.8333, 1.0, 0.3631], ["N", 0.6667, 0.1667, 0.3631], ["N", 0.8333, 0.5, 0.3631], ["N", 0.0, 0.8333, 0.3631], ["N", 1.0, 0.3333, 0.3631], ["H", 0.3333, 1.0, 0.3414], ["H", 0.1667, 0.1667, 0.3414], ["H", 0.3333, 0.5, 0.3414], ["H", 0.5, 0.8333, 0.3414], ["H", 0.6667, 0.6667, 0.3414], ["H", 0.6667, 0.1667, 0.3414], ["H", 0.8333, 0.5, 0.3414], ["H", 0.0, 0.8333, 0.3414], ["H", 1.0, 0.3333, 0.3414], ["Ga", 0.996, 0.4992, 0.9985], ["Ga", 0.1639, 0.8306, 0.0013], ["Ga", 0.0044, 0.0036, 0.0004], ["Ga", 0.1694, 0.3383, 0.0017], ["Ga", 0.3353, 0.6704, 0.0006], ["Ga", 0.3322, 0.1641, 0.0054], ["Ga", 0.501, 0.497, 0.0007], ["Ga", 0.6694, 0.8333, 0.9983], ["Ga", 0.4999, 0.0006, 0.0014], ["Ga", 0.6612, 0.3294, 0.9991], ["Ga", 0.8294, 0.6648, 0.0013], ["Ga", 0.8346, 0.1627, 0.9975], ["N", 0.1641, 0.663, 0.0135], ["N", 0.3306, 0.9945, 0.0153], ["N", 0.1663, 0.1699, 0.0152], ["N", 0.3355, 0.5043, 0.0138], ["N", 0.5039, 0.8357, 0.0134], ["N", 0.5006, 0.3311, 0.0152], ["N", 0.6659, 0.6675, 0.0141], ["N", 0.8354, 0.9994, 0.0129], ["N", 0.6692, 0.1662, 0.0127], ["N", 0.8284, 0.4958, 0.0132], ["N", 0.9994, 0.8343, 0.0136], ["N", 0.9984, 0.3334, 0.0123], ["Ga", 0.1661, 0.6654, 0.0553], ["Ga", 0.3331, 0.9984, 0.0565], ["Ga", 0.1657, 0.1669, 0.0564], ["Ga", 0.334, 0.5009, 0.0555], ["Ga", 0.5013, 0.8336, 0.0552], ["Ga", 0.5016, 0.3342, 0.0562], ["Ga", 0.6667, 0.6674, 0.0553], ["Ga", 0.8331, 0.9999, 0.0547], ["Ga", 0.6677, 0.1671, 0.0548], ["Ga", 0.8326, 0.499, 0.055], ["Ga", 0.9999, 0.8338, 0.0555], ["Ga", 0.9991, 0.3332, 0.0547], ["N", 0.0, 0.5, 0.069], ["N", 0.1667, 0.8333, 0.069], ["N", 0.0, 0.0, 0.069], ["N", 0.1667, 0.3333, 0.069], ["N", 0.3333, 0.6667, 0.069], ["N", 0.3333, 0.1667, 0.069], ["N", 0.5, 0.5, 0.069], ["N", 0.6667, 0.8333, 0.069], ["N", 0.5, 0.0, 0.069], ["N", 0.6667, 0.3333, 0.069], ["N", 0.8333, 0.6667, 0.069], ["N", 0.8333, 0.1667, 0.069], ["Ga", 0.0, 0.5, 0.1108], ["Ga", 0.1667, 0.8333, 0.1108], ["Ga", 0.0, 0.0, 0.1108], ["Ga", 0.1667, 0.3333, 0.1108], ["Ga", 0.3333, 0.6667, 0.1108], ["Ga", 0.3333, 0.1667, 0.1108], ["Ga", 0.5, 0.5, 0.1108], ["Ga", 0.6667, 0.8333, 0.1108], ["Ga", 0.5, 0.0, 0.1108], ["Ga", 0.6667, 0.3333, 0.1108], ["Ga", 0.8333, 0.6667, 0.1108], ["Ga", 0.8333, 0.1667, 0.1108], ["N", 0.1667, 0.6667, 0.1244], ["N", 0.3333, 1.0, 0.1244], ["N", 0.1667, 0.1667, 0.1244], ["N", 0.3333, 0.5, 0.1244], ["N", 0.5, 0.8333, 0.1244], ["N", 0.5, 0.3333, 0.1244], ["N", 0.6667, 0.6667, 0.1244], ["N", 0.8333, 1.0, 0.1244], ["N", 0.6667, 0.1667, 0.1244], ["N", 0.8333, 0.5, 0.1244], ["N", 0.0, 0.8333, 0.1244], ["N", 1.0, 0.3333, 0.1244], ["Ga", 0.1667, 0.6667, 0.1662], ["Ga", 0.3333, 1.0, 0.1662], ["Ga", 0.1667, 0.1667, 0.1662], ["Ga", 0.3333, 0.5, 0.1662], ["Ga", 0.5, 0.8333, 0.1662], ["Ga", 0.5, 0.3333, 0.1662], ["Ga", 0.6667, 0.6667, 0.1662], ["Ga", 0.8333, 1.0, 0.1662], ["Ga", 0.6667, 0.1667, 0.1662], ["Ga", 0.8333, 0.5, 0.1662], ["Ga", 0.0, 0.8333, 0.1662], ["Ga", 1.0, 0.3333, 0.1662], ["N", 0.0, 0.5, 0.1798], ["N", 0.1667, 0.8333, 0.1798], ["N", 0.0, 0.0, 0.1798], ["N", 0.1667, 0.3333, 0.1798], ["N", 0.3333, 0.6667, 0.1798], ["N", 0.3333, 0.1667, 0.1798], ["N", 0.5, 0.5, 0.1798], ["N", 0.6667, 0.8333, 0.1798], ["N", 0.5, 0.0, 0.1798], ["N", 0.6667, 0.3333, 0.1798], ["N", 0.8333, 0.6667, 0.1798], ["N", 0.8333, 0.1667, 0.1798], ["Ga", 0.0, 0.5, 0.2215], ["Ga", 0.1667, 0.8333, 0.2215], ["Ga", 0.0, 0.0, 0.2215], ["Ga", 0.1667, 0.3333, 0.2215], ["Ga", 0.3333, 0.6667, 0.2215], ["Ga", 0.3333, 0.1667, 0.2215], ["Ga", 0.5, 0.5, 0.2215], ["Ga", 0.6667, 0.8333, 0.2215], ["Ga", 0.5, 0.0, 0.2215], ["Ga", 0.6667, 0.3333, 0.2215], ["Ga", 0.8333, 0.6667, 0.2215], ["Ga", 0.8333, 0.1667, 0.2215], ["N", 0.1667, 0.6667, 0.2352], ["N", 0.3333, 1.0, 0.2352], ["N", 0.1667, 0.1667, 0.2352], ["N", 0.3333, 0.5, 0.2352], ["N", 0.5, 0.8333, 0.2352], ["N", 0.5, 0.3333, 0.2352], ["N", 0.6667, 0.6667, 0.2352], ["N", 0.8333, 1.0, 0.2352], ["N", 0.6667, 0.1667, 0.2352], ["N", 0.8333, 0.5, 0.2352], ["N", 0.0, 0.8333, 0.2352], ["N", 1.0, 0.3333, 0.2352], ["H", 0.3333, 1.0, 0.2569], ["H", 0.1667, 0.1667, 0.2569], ["H", 0.3333, 0.5, 0.2569], ["H", 0.5, 0.8333, 0.2569], ["H", 0.6667, 0.6667, 0.2569], ["H", 0.6667, 0.1667, 0.2569], ["H", 0.8333, 0.5, 0.2569], ["H", 0.0, 0.8333, 0.2569], ["H", 1.0, 0.3333, 0.2569], ["O", 0.8267, 0.6448, 0.6377], ["Ta", 0.2, 0.8034, 0.8351], ["O", 0.3319, 0.2015, 0.6366], ["Ta", 0.3694, 0.9125, 0.7205], ["O", 0.0369, 0.4419, 0.8146], ["Pr", 0.023, 0.8654, 0.6744], ["O", 0.6799, 0.8318, 0.959], ["O", 0.0627, 0.6409, 0.8606], ["O", 0.3185, 0.1481, 0.9662], ["O", 0.8685, 0.5354, 0.9083], ["O", 0.0739, 0.5129, 0.715], ["O", 0.6903, 0.8396, 0.6364], ["Ta", 0.2411, 0.5454, 0.8065], ["O", 0.3576, 0.2258, 0.8412], ["O", 0.3197, 0.2527, 0.6901], ["O", 0.3722, 0.2644, 0.9193], ["Ta", 0.1901, 0.5883, 0.8847], ["Ta", 0.3125, 0.3542, 0.658], ["O", 0.7495, 0.7927, 0.8362], ["O", 0.7701, 0.7804, 0.7637], ["O", 0.9583, 0.0781, 0.6855], ["O", 0.7995, 0.9971, 0.8053], ["O", 0.1549, 0.8037, 0.9612], ["O", 0.6593, 0.4758, 0.8496], ["O", 0.6392, 0.4561, 0.7348], ["O", 0.4837, 0.4914, 0.6405], ["O", 0.6727, 0.7306, 0.8954], ["O", 0.2509, 0.9777, 0.806], ["Pr", 0.9323, 0.8809, 0.7988], ["O", 0.3908, 0.7893, 0.6973], ["O", 0.2755, 0.441, 0.8347], ["O", 0.4428, 0.6727, 0.8042], ["O", 0.5103, 0.0999, 0.7151], ["O", 0.3171, 0.9948, 0.92], ["Pr", 0.6011, 0.2504, 0.7585], ["O", 0.8451, 0.6684, 0.9622], ["O", 0.5861, 0.1572, 0.9097], ["O", 0.0855, 0.1713, 0.9105], ["O", 0.6689, 0.3485, 0.6361], ["O", 0.9606, 0.6257, 0.683], ["Pr", 0.5853, 0.8403, 0.7706], ["Ta", 0.8345, 0.4933, 0.6539], ["O", 0.3515, 0.935, 0.859], ["O", 0.6277, 0.2911, 0.9593], ["O", 0.4522, 0.8572, 0.9074], ["O", 0.9798, 0.485, 0.6362], ["Ta", 0.3268, 0.8432, 0.9389], ["O", 0.7074, 0.3082, 0.809], ["Ta", 0.7868, 0.9921, 0.8479], ["Ta", 0.2766, 0.1535, 0.8], ["Ta", 0.5346, 0.0069, 0.8786], ["O", 0.767, 0.7242, 0.6954], ["O", 0.5786, 0.9026, 0.8498], ["Ta", 0.5584, 0.302, 0.8331], ["O", 0.4613, 0.0012, 0.9621], ["O", 0.0305, 0.8134, 0.8342], ["O", 0.0398, 0.0389, 0.9608], ["Pr", 0.5054, 0.6323, 0.9336], ["O", 0.8392, 0.3581, 0.7475], ["O", 0.4796, 0.2969, 0.7951], ["O", 0.3942, 0.8771, 0.7574], ["O", 0.2027, 0.8924, 0.7075], ["Pr", 0.5061, 0.6497, 0.8521], ["O", 0.2946, 0.6799, 0.8508], ["O", 0.9322, 0.989, 0.8682], ["O", 0.8393, 0.1549, 0.958], ["O", 0.2122, 0.4414, 0.774], ["O", 0.9043, 0.1922, 0.842], ["Pr", 0.8594, 0.7163, 0.8728], ["O", 0.1014, 0.1337, 0.8105], ["Pr", 0.4912, 0.1737, 0.6665], ["O", 0.1931, 0.3431, 0.9615], ["O", 0.3544, 0.7098, 0.961], ["Pr", 0.1343, 0.2343, 0.8613], ["Pr", 0.822, 0.155, 0.7145], ["O", 0.5071, 0.4862, 0.9629], ["Ta", 0.4595, 0.17, 0.9366], ["O", 0.9731, 0.978, 0.636], ["Pr", 0.8809, 0.396, 0.8484], ["Ta", 0.1948, 0.1991, 0.9426], ["Ta", 0.7118, 0.6513, 0.7321], ["Pr", 0.9283, 0.2335, 0.7853], ["O", 0.3596, 0.6742, 0.6382], ["O", 0.5937, 0.1819, 0.8564], ["O", 0.1572, 0.3244, 0.6367], ["Ta", 0.9074, 0.5073, 0.7204], ["O", 0.1501, 0.8148, 0.6413], ["O", 0.0097, 0.2049, 0.7429], ["O", 0.7747, 0.375, 0.6896], ["O", 0.7061, 0.0801, 0.757], ["O", 0.4935, 0.0266, 0.6381], ["O", 0.9719, 0.5035, 0.9591], ["Pr", 0.8465, 0.9568, 0.9247], ["Ta", 0.9733, 0.6696, 0.9368], ["O", 0.7341, 0.055, 0.8868], ["O", 0.1669, 0.6862, 0.9158], ["Pr", 0.189, 0.6362, 0.6687], ["O", 0.3325, 0.5488, 0.8939], ["O", 0.3056, 0.4836, 0.6851], ["Ta", 0.8325, 0.0161, 0.6545], ["O", 0.271, 0.1745, 0.7609], ["O", 0.9084, 0.6577, 0.7387], ["O", 0.8372, 0.1663, 0.6362], ["O", 0.207, 0.7104, 0.803], ["Pr", 0.5403, 0.7126, 0.675], ["O", 0.6895, 0.9648, 0.6835], ["Pr", 0.2393, 0.3374, 0.7307], ["O", 0.9745, 0.8162, 0.915], ["O", 0.0434, 0.403, 0.8843], ["O", 0.5462, 0.6625, 0.7309], ["Pr", 0.8276, 0.3066, 0.9293]]}, "structure_after_r2scan": {"lattice_angstrom": [[9.567, 5.524, 0.0], [-9.567, 5.524, 0.0], [0.0, 0.0, 46.892]], "sites_fractional": [["Ga", 0.0045, 0.5012, 0.5959], ["Ga", 0.1663, 0.8336, 0.6017], ["Ga", 0.9984, 0.9963, 0.597], ["Ga", 0.1645, 0.3306, 0.5978], ["Ga", 0.3396, 0.6688, 0.6004], ["Ga", 0.3315, 0.1674, 0.5983], ["Ga", 0.4997, 0.4996, 0.5997], ["Ga", 0.6668, 0.8331, 0.5974], ["Ga", 0.497, 0.9996, 0.6006], ["Ga", 0.6657, 0.3324, 0.5968], ["Ga", 0.8336, 0.6666, 0.5983], ["Ga", 0.8326, 0.1684, 0.5968], ["N", 0.1716, 0.6695, 0.5858], ["N", 0.3299, 0.9993, 0.5856], ["N", 0.1641, 0.1643, 0.5842], ["N", 0.3338, 0.4991, 0.5853], ["N", 0.5016, 0.836, 0.5851], ["N", 0.5008, 0.3353, 0.5847], ["N", 0.6658, 0.6643, 0.5853], ["N", 0.833, 0.001, 0.5839], ["N", 0.6649, 0.1661, 0.5847], ["N", 0.8348, 0.4996, 0.5843], ["N", 0.0001, 0.83, 0.5848], ["N", 0.0006, 0.3335, 0.5841], ["Ga", 0.1687, 0.6686, 0.5437], ["Ga", 0.3326, 0.9994, 0.5439], ["Ga", 0.1665, 0.1663, 0.5429], ["Ga", 0.3338, 0.5005, 0.5436], ["Ga", 0.4999, 0.8341, 0.5436], ["Ga", 0.4997, 0.3339, 0.5431], ["Ga", 0.6663, 0.6659, 0.5433], ["Ga", 0.8333, 1.0, 0.5426], ["Ga", 0.6656, 0.1657, 0.5431], ["Ga", 0.8334, 0.5001, 0.5427], ["Ga", 0.0009, 0.8327, 0.5433], ["Ga", 0.0004, 0.3332, 0.5425], ["N", 0.0, 0.5, 0.5293], ["N", 0.1667, 0.8333, 0.5293], ["N", 0.0, 0.0, 0.5293], ["N", 0.1667, 0.3333, 0.5293], ["N", 0.3333, 0.6667, 0.5293], ["N", 0.3333, 0.1667, 0.5293], ["N", 0.5, 0.5, 0.5293], ["N", 0.6667, 0.8333, 0.5293], ["N", 0.5, 0.0, 0.5293], ["N", 0.6667, 0.3333, 0.5293], ["N", 0.8333, 0.6667, 0.5293], ["N", 0.8333, 0.1667, 0.5293], ["Ga", 0.0, 0.5, 0.4876], ["Ga", 0.1667, 0.8333, 0.4876], ["Ga", 0.0, 0.0, 0.4876], ["Ga", 0.1667, 0.3333, 0.4876], ["Ga", 0.3333, 0.6667, 0.4876], ["Ga", 0.3333, 0.1667, 0.4876], ["Ga", 0.5, 0.5, 0.4876], ["Ga", 0.6667, 0.8333, 0.4876], ["Ga", 0.5, 0.0, 0.4876], ["Ga", 0.6667, 0.3333, 0.4876], ["Ga", 0.8333, 0.6667, 0.4876], ["Ga", 0.8333, 0.1667, 0.4876], ["N", 0.1667, 0.6667, 0.4739], ["N", 0.3333, 1.0, 0.4739], ["N", 0.1667, 0.1667, 0.4739], ["N", 0.3333, 0.5, 0.4739], ["N", 0.5, 0.8333, 0.4739], ["N", 0.5, 0.3333, 0.4739], ["N", 0.6667, 0.6667, 0.4739], ["N", 0.8333, 1.0, 0.4739], ["N", 0.6667, 0.1667, 0.4739], ["N", 0.8333, 0.5, 0.4739], ["N", 0.0, 0.8333, 0.4739], ["N", 1.0, 0.3333, 0.4739], ["Ga", 0.1667, 0.6667, 0.4322], ["Ga", 0.3333, 1.0, 0.4322], ["Ga", 0.1667, 0.1667, 0.4322], ["Ga", 0.3333, 0.5, 0.4322], ["Ga", 0.5, 0.8333, 0.4322], ["Ga", 0.5, 0.3333, 0.4322], ["Ga", 0.6667, 0.6667, 0.4322], ["Ga", 0.8333, 1.0, 0.4322], ["Ga", 0.6667, 0.1667, 0.4322], ["Ga", 0.8333, 0.5, 0.4322], ["Ga", 0.0, 0.8333, 0.4322], ["Ga", 1.0, 0.3333, 0.4322], ["N", 0.0, 0.5, 0.4185], ["N", 0.1667, 0.8333, 0.4185], ["N", 0.0, 0.0, 0.4185], ["N", 0.1667, 0.3333, 0.4185], ["N", 0.3333, 0.6667, 0.4185], ["N", 0.3333, 0.1667, 0.4185], ["N", 0.5, 0.5, 0.4185], ["N", 0.6667, 0.8333, 0.4185], ["N", 0.5, 0.0, 0.4185], ["N", 0.6667, 0.3333, 0.4185], ["N", 0.8333, 0.6667, 0.4185], ["N", 0.8333, 0.1667, 0.4185], ["Ga", 0.0, 0.5, 0.3768], ["Ga", 0.1667, 0.8333, 0.3768], ["Ga", 0.0, 0.0, 0.3768], ["Ga", 0.1667, 0.3333, 0.3768], ["Ga", 0.3333, 0.6667, 0.3768], ["Ga", 0.3333, 0.1667, 0.3768], ["Ga", 0.5, 0.5, 0.3768], ["Ga", 0.6667, 0.8333, 0.3768], ["Ga", 0.5, 0.0, 0.3768], ["Ga", 0.6667, 0.3333, 0.3768], ["Ga", 0.8333, 0.6667, 0.3768], ["Ga", 0.8333, 0.1667, 0.3768], ["N", 0.1667, 0.6667, 0.3631], ["N", 0.3333, 1.0, 0.3631], ["N", 0.1667, 0.1667, 0.3631], ["N", 0.3333, 0.5, 0.3631], ["N", 0.5, 0.8333, 0.3631], ["N", 0.5, 0.3333, 0.3631], ["N", 0.6667, 0.6667, 0.3631], ["N", 0.8333, 1.0, 0.3631], ["N", 0.6667, 0.1667, 0.3631], ["N", 0.8333, 0.5, 0.3631], ["N", 0.0, 0.8333, 0.3631], ["N", 1.0, 0.3333, 0.3631], ["H", 0.3333, 1.0, 0.3414], ["H", 0.1667, 0.1667, 0.3414], ["H", 0.3333, 0.5, 0.3414], ["H", 0.5, 0.8333, 0.3414], ["H", 0.6667, 0.6667, 0.3414], ["H", 0.6667, 0.1667, 0.3414], ["H", 0.8333, 0.5, 0.3414], ["H", 0.0, 0.8333, 0.3414], ["H", 1.0, 0.3333, 0.3414], ["Ga", 0.996, 0.4994, 0.9978], ["Ga", 0.164, 0.8311, 0.0009], ["Ga", 0.0046, 0.0044, 0.9998], ["Ga", 0.1698, 0.3393, 0.0013], ["Ga", 0.336, 0.6714, 0.0001], ["Ga", 0.3324, 0.1649, 0.0049], ["Ga", 0.5014, 0.4984, 0.9997], ["Ga", 0.6708, 0.8345, 0.9977], ["Ga", 0.5002, 0.0014, 0.001], ["Ga", 0.6625, 0.3305, 0.9986], ["Ga", 0.83, 0.6655, 0.001], ["Ga", 0.8352, 0.1634, 0.9966], ["N", 0.1645, 0.6636, 0.0131], ["N", 0.3308, 0.9953, 0.015], ["N", 0.1667, 0.1707, 0.015], ["N", 0.3358, 0.5053, 0.0137], ["N", 0.5047, 0.8367, 0.0132], ["N", 0.5012, 0.3321, 0.0147], ["N", 0.6665, 0.6683, 0.0138], ["N", 0.8362, 0.0006, 0.0126], ["N", 0.6697, 0.1669, 0.0124], ["N", 0.8293, 0.4966, 0.0131], ["N", 0.0002, 0.8355, 0.0134], ["N", 0.9986, 0.3339, 0.0121], ["Ga", 0.1661, 0.6654, 0.055], ["Ga", 0.333, 0.9985, 0.0562], ["Ga", 0.1656, 0.1671, 0.0561], ["Ga", 0.3341, 0.5011, 0.0553], ["Ga", 0.5014, 0.8338, 0.055], ["Ga", 0.5017, 0.3345, 0.0558], ["Ga", 0.6666, 0.6675, 0.0551], ["Ga", 0.8332, 0.0001, 0.0545], ["Ga", 0.6679, 0.1672, 0.0546], ["Ga", 0.8326, 0.499, 0.0548], ["Ga", 1.0, 0.834, 0.0553], ["Ga", 0.999, 0.3333, 0.0544], ["N", 0.0, 0.5, 0.069], ["N", 0.1667, 0.8333, 0.069], ["N", 0.0, 0.0, 0.069], ["N", 0.1667, 0.3333, 0.069], ["N", 0.3333, 0.6667, 0.069], ["N", 0.3333, 0.1667, 0.069], ["N", 0.5, 0.5, 0.069], ["N", 0.6667, 0.8333, 0.069], ["N", 0.5, 0.0, 0.069], ["N", 0.6667, 0.3333, 0.069], ["N", 0.8333, 0.6667, 0.069], ["N", 0.8333, 0.1667, 0.069], ["Ga", 0.0, 0.5, 0.1108], ["Ga", 0.1667, 0.8333, 0.1108], ["Ga", 0.0, 0.0, 0.1108], ["Ga", 0.1667, 0.3333, 0.1108], ["Ga", 0.3333, 0.6667, 0.1108], ["Ga", 0.3333, 0.1667, 0.1108], ["Ga", 0.5, 0.5, 0.1108], ["Ga", 0.6667, 0.8333, 0.1108], ["Ga", 0.5, 0.0, 0.1108], ["Ga", 0.6667, 0.3333, 0.1108], ["Ga", 0.8333, 0.6667, 0.1108], ["Ga", 0.8333, 0.1667, 0.1108], ["N", 0.1667, 0.6667, 0.1244], ["N", 0.3333, 1.0, 0.1244], ["N", 0.1667, 0.1667, 0.1244], ["N", 0.3333, 0.5, 0.1244], ["N", 0.5, 0.8333, 0.1244], ["N", 0.5, 0.3333, 0.1244], ["N", 0.6667, 0.6667, 0.1244], ["N", 0.8333, 1.0, 0.1244], ["N", 0.6667, 0.1667, 0.1244], ["N", 0.8333, 0.5, 0.1244], ["N", 0.0, 0.8333, 0.1244], ["N", 1.0, 0.3333, 0.1244], ["Ga", 0.1667, 0.6667, 0.1662], ["Ga", 0.3333, 1.0, 0.1662], ["Ga", 0.1667, 0.1667, 0.1662], ["Ga", 0.3333, 0.5, 0.1662], ["Ga", 0.5, 0.8333, 0.1662], ["Ga", 0.5, 0.3333, 0.1662], ["Ga", 0.6667, 0.6667, 0.1662], ["Ga", 0.8333, 1.0, 0.1662], ["Ga", 0.6667, 0.1667, 0.1662], ["Ga", 0.8333, 0.5, 0.1662], ["Ga", 0.0, 0.8333, 0.1662], ["Ga", 1.0, 0.3333, 0.1662], ["N", 0.0, 0.5, 0.1798], ["N", 0.1667, 0.8333, 0.1798], ["N", 0.0, 0.0, 0.1798], ["N", 0.1667, 0.3333, 0.1798], ["N", 0.3333, 0.6667, 0.1798], ["N", 0.3333, 0.1667, 0.1798], ["N", 0.5, 0.5, 0.1798], ["N", 0.6667, 0.8333, 0.1798], ["N", 0.5, 0.0, 0.1798], ["N", 0.6667, 0.3333, 0.1798], ["N", 0.8333, 0.6667, 0.1798], ["N", 0.8333, 0.1667, 0.1798], ["Ga", 0.0, 0.5, 0.2215], ["Ga", 0.1667, 0.8333, 0.2215], ["Ga", 0.0, 0.0, 0.2215], ["Ga", 0.1667, 0.3333, 0.2215], ["Ga", 0.3333, 0.6667, 0.2215], ["Ga", 0.3333, 0.1667, 0.2215], ["Ga", 0.5, 0.5, 0.2215], ["Ga", 0.6667, 0.8333, 0.2215], ["Ga", 0.5, 0.0, 0.2215], ["Ga", 0.6667, 0.3333, 0.2215], ["Ga", 0.8333, 0.6667, 0.2215], ["Ga", 0.8333, 0.1667, 0.2215], ["N", 0.1667, 0.6667, 0.2352], ["N", 0.3333, 1.0, 0.2352], ["N", 0.1667, 0.1667, 0.2352], ["N", 0.3333, 0.5, 0.2352], ["N", 0.5, 0.8333, 0.2352], ["N", 0.5, 0.3333, 0.2352], ["N", 0.6667, 0.6667, 0.2352], ["N", 0.8333, 1.0, 0.2352], ["N", 0.6667, 0.1667, 0.2352], ["N", 0.8333, 0.5, 0.2352], ["N", 0.0, 0.8333, 0.2352], ["N", 1.0, 0.3333, 0.2352], ["H", 0.3333, 1.0, 0.2569], ["H", 0.1667, 0.1667, 0.2569], ["H", 0.3333, 0.5, 0.2569], ["H", 0.5, 0.8333, 0.2569], ["H", 0.6667, 0.6667, 0.2569], ["H", 0.6667, 0.1667, 0.2569], ["H", 0.8333, 0.5, 0.2569], ["H", 0.0, 0.8333, 0.2569], ["H", 1.0, 0.3333, 0.2569], ["O", 0.8325, 0.6405, 0.6378], ["Ta", 0.1995, 0.806, 0.8349], ["O", 0.3393, 0.2046, 0.6367], ["Ta", 0.3807, 0.9203, 0.7206], ["O", 0.0434, 0.4449, 0.8126], ["Pr", 0.0207, 0.8699, 0.675], ["O", 0.6823, 0.8349, 0.9586], ["O", 0.0616, 0.6393, 0.8601], ["O", 0.3178, 0.1492, 0.9658], ["O", 0.8677, 0.536, 0.9077], ["O", 0.1031, 0.55, 0.7163], ["O", 0.6881, 0.8379, 0.6366], ["Ta", 0.2485, 0.5526, 0.8062], ["O", 0.3709, 0.2413, 0.8388], ["O", 0.3319, 0.2567, 0.6902], ["O", 0.3733, 0.2669, 0.9189], ["Ta", 0.188, 0.5896, 0.8846], ["Ta", 0.3184, 0.3579, 0.6586], ["O", 0.7482, 0.7964, 0.8363], ["O", 0.7814, 0.7884, 0.7637], ["O", 0.9616, 0.0704, 0.6851], ["O", 0.7998, 0.0017, 0.8051], ["O", 0.1547, 0.8046, 0.9608], ["O", 0.6873, 0.4781, 0.8474], ["O", 0.6609, 0.4651, 0.7336], ["O", 0.4881, 0.4954, 0.6406], ["O", 0.674, 0.7375, 0.8952], ["O", 0.244, 0.9769, 0.8058], ["Pr", 0.9367, 0.8906, 0.8004], ["O", 0.4088, 0.7989, 0.6986], ["O", 0.2818, 0.4521, 0.8355], ["O", 0.4497, 0.6862, 0.8042], ["O", 0.5195, 0.1076, 0.7141], ["O", 0.3203, 0.9984, 0.9195], ["Pr", 0.6216, 0.2552, 0.7572], ["O", 0.8463, 0.6684, 0.9622], ["O", 0.5876, 0.1629, 0.9091], ["O", 0.0879, 0.1751, 0.9097], ["O", 0.678, 0.3463, 0.6374], ["O", 0.9609, 0.6311, 0.6836], ["Pr", 0.5972, 0.8473, 0.7703], ["Ta", 0.8462, 0.4927, 0.6549], ["O", 0.3533, 0.9409, 0.859], ["O", 0.6317, 0.2941, 0.9588], ["O", 0.4543, 0.8598, 0.9074], ["O", 0.9956, 0.4948, 0.6368], ["Ta", 0.3272, 0.8462, 0.9386], ["O", 0.7188, 0.3049, 0.8072], ["Ta", 0.7892, 0.9969, 0.8481], ["Ta", 0.2825, 0.1573, 0.7994], ["Ta", 0.534, 0.011, 0.8787], ["O", 0.7747, 0.7336, 0.6951], ["O", 0.5806, 0.9095, 0.8501], ["Ta", 0.5714, 0.3043, 0.831], ["O", 0.4617, 0.0036, 0.9619], ["O", 0.0269, 0.8106, 0.8348], ["O", 0.0389, 0.0407, 0.9602], ["Pr", 0.5083, 0.6436, 0.9329], ["O", 0.8625, 0.3714, 0.7482], ["O", 0.4893, 0.2852, 0.7927], ["O", 0.4085, 0.891, 0.7577], ["O", 0.2154, 0.8896, 0.7032], ["Pr", 0.5044, 0.6627, 0.8526], ["O", 0.295, 0.6868, 0.8511], ["O", 0.935, 0.9911, 0.8676], ["O", 0.8403, 0.1565, 0.9573], ["O", 0.2313, 0.4518, 0.774], ["O", 0.9096, 0.1962, 0.8418], ["Pr", 0.8558, 0.7139, 0.8723], ["O", 0.1071, 0.1417, 0.8104], ["Pr", 0.4943, 0.1766, 0.6664], ["O", 0.1903, 0.3433, 0.9613], ["O", 0.3567, 0.7122, 0.9605], ["Pr", 0.1334, 0.2387, 0.8603], ["Pr", 0.8358, 0.1675, 0.7127], ["O", 0.5023, 0.4877, 0.962], ["Ta", 0.4606, 0.1746, 0.9364], ["O", 0.9692, 0.9708, 0.6357], ["Pr", 0.887, 0.4011, 0.8468], ["Ta", 0.1945, 0.2017, 0.9421], ["Ta", 0.725, 0.6593, 0.732], ["Pr", 0.9358, 0.2378, 0.7841], ["O", 0.36, 0.676, 0.6389], ["O", 0.601, 0.1841, 0.8552], ["O", 0.1611, 0.3194, 0.6371], ["Ta", 0.9288, 0.5232, 0.7217], ["O", 0.1499, 0.8214, 0.6408], ["O", 0.0235, 0.2212, 0.7405], ["O", 0.8058, 0.3752, 0.6907], ["O", 0.7189, 0.0904, 0.7555], ["O", 0.4896, 0.0191, 0.6385], ["O", 0.9712, 0.5024, 0.9585], ["Pr", 0.8499, 0.9613, 0.9235], ["Ta", 0.9724, 0.6705, 0.9363], ["O", 0.738, 0.0594, 0.8873], ["O", 0.1665, 0.6901, 0.9154], ["Pr", 0.2019, 0.6736, 0.6699], ["O", 0.3356, 0.5579, 0.8943], ["O", 0.3156, 0.4873, 0.6858], ["Ta", 0.8314, 0.0128, 0.6546], ["O", 0.2711, 0.1793, 0.7605], ["O", 0.9229, 0.6735, 0.7389], ["O", 0.8394, 0.1654, 0.6365], ["O", 0.2085, 0.7146, 0.8029], ["Pr", 0.5423, 0.7119, 0.6757], ["O", 0.6943, 0.9667, 0.6841], ["Pr", 0.2538, 0.3493, 0.731], ["O", 0.9724, 0.8166, 0.9147], ["O", 0.0427, 0.4026, 0.8841], ["O", 0.5555, 0.6651, 0.7314], ["Pr", 0.8257, 0.3077, 0.9281]]}, "definitions": "The barrier for holes is the channel's valence edge less the insulator's, and that for electrons is the insulator's conduction edge less the channel's. By our own rule, the glass's valence edge passes over one filled level for every 20 anions, which in oxides usually puts it 0.2 to 0.7 eV under the highest, and with nitrogen can put it further. Its conduction edge passes over up to as many empty levels that are spread over fewer than ten atoms.", "run_times": ["r²SCAN and HSE06 on the channel's crystal in our DFT code (4 atoms): 11 s on 16 vCPUs (Intel Xeon).", "melt, quench and vibrations of the glass with PET-MAD, 6 runs (96 atoms): 1,605 to 1,787 s each on 4 vCPUs (AMD EPYC).", "r²SCAN relaxation of the glass in our DFT code, 6 runs (96 atoms): 270 to 1,523 s each on 16 vCPUs (Intel Xeon).", "levels of the glass in our DFT code, once with HSE06 and twice with dielectric-dependent PBE0, 6 runs (96 atoms): 278 to 512 s each on 16 vCPUs (Intel Xeon).", "melt and quench of the insulator on the channel with PET-MAD, 10 runs (279 atoms): 1,014 to 1,425 s each on 16 vCPUs (AMD EPYC).", "r²SCAN relaxation of the stack in our DFT code, 10 runs (369 atoms): 547 to 2,892 s each on 16 vCPUs (Intel Xeon)."]}